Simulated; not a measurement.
{"formula": "BeSiAs2", "space_group": "I-42d", "property": "point defect", "of": {"defect": "Si on Be's site"}, "method": {"name": "r²SCAN supercell at one k-point, searched from several starting structures in PBEsol, corrected for its size, and set against HSE06's band edges", "program": "VASP 6.6.1, with our DFT code for the band edges and the permittivity, and pydefect 0.10.1 for the correction", "known_error": "This sort of defect wasn't checked systematically, but donors' levels deeper than 0.1 eV were 0.4 eV from measured ones on average, and anion vacancies' 0.6 eV; formation energies were 0.5 eV off for Schottky and Frenkel pairs, nearly all in halides, and a like calculation of neutral oxygen vacancies was 0.8 eV off."}, "notes": ["Charges from +2 to 0 were calculated, in a supercell of 48 atoms whose images lie 10.0 Å apart. There, at one mean-value k-point, away from Γ, VASP relaxed eight defect structures with PBEsol, and then, with r²SCAN, the best at each charge that the defect held. A relaxation stops, often at its first step in the second functional, once it is predicted to gain under 4 meV more in the first or 8 meV in the second, and that gain is counted. One that runs out of steps may have up to 50 meV left. The size correction (after Kumagai and Oba) uses a static permittivity of 10.5 to 10.8 by axis.", "The remaining notes are on the crystal's structure and ground state.", "The gap in r²SCAN is typically 20 to 30% too narrow, by our tests."], "caution": "Some of these results are doubtful; see the notes after them.", "structure": {"cell": {"a": 5.334, "c": 10.646}, "sites": [["Be", "4a", 0, 0, 0], ["Si", "4b", 0, 0, 0.5], ["As", "8d", 0.2331, 0.25, 0.125]], "relaxed_in": "r²SCAN", "starting_structure": "a calculated one from the Materials Project"}, "values": {"host_band_gap_eV": 1.66, "stable_charges": [2, 1, 0], "further_charges_may_be_stable": true, "transition_levels": [{"charges": "+2/+1", "above_valence_band_eV": 1.33, "below_conduction_band_eV": 0.33}, {"charges": "+1/0", "above_valence_band_eV": 1.42, "below_conduction_band_eV": 0.24}], "formation_energy_with_fermi_level_at_valence_band_top_eV": {"+2": -0.28, "+1": 1.05, "0": 2.46}, "formation_energy_with_fermi_level_in_mid_gap_eV": 1.38, "growth_for_these_energies": {"favours_the_defect": "most", "chemical_potentials_from_elements_at_0_K_eV": {"Si": 0.0, "Be": -0.69}, "in_equilibrium_with": ["solid SiAs (structure by analogy)"]}, "opposite_growth": {"chemical_potentials_from_elements_at_0_K_eV": {"Si": -0.47, "Be": -0.1}, "in_equilibrium_with": ["solid BeAs₂ (structure by analogy)", "solid Be₃As₂ from our own calculations"], "adds_to_formation_energy_eV": 1.06}, "unpaired_electrons": {"+2": 0, "+1": 1, "0": 0}}, "ground_state": {"method": "r²SCAN", "program": "our DFT code", "energy_above_hull_meV_per_atom": 0, "magnetic_order": "none"}, "notes_on_the_results": {"notes": ["Aligned by the mean electrostatic potential, HSE06's valence-band top lies 0.24 eV below r²SCAN's, and its conduction-band bottom 0.10 eV above r²SCAN's, whose gap is 1.32 eV with the supercell's settings. Unless it is said below, a deep level stays put while those edges move, so its depth changes by that edge's shift.", "At a charge of +1 the electron has a wide orbital made of the band's own states, so that electron's energy is counted from the conduction-band bottom, and moves with it from r²SCAN to HSE06.", "At a charge of +2, it has 4 As at 2.36 Å, where Be had 4 As at 2.26 Å. At a charge of +1, with one unpaired electron and 35% of the atoms' spin on one Si and one As, it has 4 As at 2.36 to 2.39 Å, where Be had 4 As at 2.26 Å. At a charge of 0, it has 3 As at 2.36 Å and 2 Si at 2.78 Å, where Be had 4 As at 2.26 Å (of which 1 As is now 3.49 Å away), and lies 1.3 Å off the site.", "The following capture's numbers are only for information, and aren't settled, since a carrier has a wide orbital, which so small a cell confines. At a charge of +1 the defect can capture a hole from the valence-band top, which frees 1.33 eV. The atoms then move, by 1.5 amu^½ Å in mass-weighted distance, and give 0.15 eV to phonons, so the emission peaks at 1.17 eV. Of that relaxation, 0.02 eV is the correction for the cell's size, mostly for the ions' polarisation beyond it. The motion and its forces are only those within the cell. By the forces that set off that motion, the phonons' mean energy is 37 meV, and so the Huang–Rhys factor is 4.1. That makes the band 0.18 eV wide at half its height in the cold, and 0.23 eV at 300 K. The two states' parabolas cross 2.2 eV up, which is the classical barrier to capture without light. Any error in HSE06's gap passes into these energies.", "No run was made at a negative charge, since the search stops where PBEsol shows no level of the defect's own for more electrons, so such a state isn't ruled out.", "With the Fermi level less than 0.14 eV above the valence-band top its energy is below zero, so it would form until it had pushed the Fermi level back.", "The charge +1 is stable by only 0.04 eV, which is within this method's error, so it may not be stable at all. Only the nearest neighbours are listed, so longer bonds may be left out."]}, "run_times": {"this_property": ["Our DFT code, r²SCAN single point (8 atoms, 75 k-points): 7 s on 4 vCPUs (AMD EPYC).", "Our DFT code, HSE06 single point with band energies (8 atoms, 5×5×5 k-mesh, bands at 2 k-points): 38 s on 16 vCPUs (AMD EPYC).", "Our DFT code, r²SCAN single point with band energies (8 atoms, 147 k-points, bands at 4 k-points): 8 s on 4 vCPUs (AMD EPYC).", "Our DFT code, r²SCAN DFPT Γ-point phonons, permittivity and Born charges with their ground state (8 atoms, 147 k-points, further k-points of its own for the field's response): 25 s on 16 vCPUs (AMD EPYC).", "pydefect, finite-size charge corrections, 9 runs: 2 to 4 s each on 4 vCPUs, summing to 20 s.", "Its runs, timed or not, include those on the perfect crystal, and any on an element, but not those behind its hull of competing phases."]}}